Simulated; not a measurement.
{"formula": "C7H6N2O8", "space_group": "C2", "property": "spin–orbit splittings at the band edges", "method": {"name": "r²SCAN with spin–orbit coupling", "program": "dft", "known_error": "In our tests on 11 semiconductors with no atom heavier than tellurium, r²SCAN's split-off energies were typically 5% under the measured ones (in Carrier and Wei, arXiv:cond-mat/0403409), while its gaps are usually too narrow, and its spin splittings have had only one test against measurement (Sakano et al., arXiv:1205.3005)."}, "notes": ["The bands, and so the gap, were made self-consistent with spin–orbit coupling, with no atom moved.", "Coordinates of k are in the reciprocal axes of the conventional cell.", "The remaining notes are on the crystal's structure and ground state.", "In a crystal of molecules, the gap in r²SCAN+rVV10 was typically 35 to 45% narrower than by G₀W₀ in our tests."], "structure": {"cell": {"a": 15.875, "b": 5.727, "c": 12.238, "beta": 128.65}, "sites": [["C", "4c", 0.0234, 0, 0.2459], ["C", "4c", 0.0372, 0.8676, 0.3507], ["C", "4c", 0.0712, 0.9385, 0.1862], ["C", "4c", 0.0976, 0.6652, 0.393], ["C", "4c", 0.1299, 0.7349, 0.2265], ["C", "4c", 0.1449, 0.591, 0.332], ["C", "4c", 0.1738, 0.6572, 0.1561], ["H", "4c", 0.0017, 0.9209, 0.3985], ["H", "4c", 0.0622, 0.0493, 0.1081], ["H", "4c", 0.1706, 0.5455, 0.8522], ["H", "4c", 0.1798, 0.7323, 0.0039], ["H", "4c", 0.2277, 0.392, 0.3132], ["H", "4c", 0.2338, 0.7821, 0.8854], ["O", "4c", 0.0474, 0.3281, 0.8917], ["O", "4c", 0.0886, 0.2588, 0.7561], ["O", "4c", 0.1177, 0.6473, 0.5956], ["O", "4c", 0.133, 0.3254, 0.5162], ["O", "4c", 0.1527, 0.7934, 0.0578], ["O", "4c", 0.2131, 0.6652, 0.9229], ["O", "4c", 0.2029, 0.4004, 0.3725], ["O", "4c", 0.2248, 0.4706, 0.1906], ["N", "4c", 0.0418, 0.2085, 0.804], ["N", "4c", 0.117, 0.5357, 0.5091]], "relaxed_in": "r²SCAN+rVV10", "starting_structure": "a measured one from the Crystallography Open Database"}, "values": {"r²SCAN_gap_without_the_coupling_eV": 2.47, "r²SCAN_gap_with_the_coupling_eV": 2.47, "valence_top_at": "zone-boundary point k = (1, 0, 0)", "conduction_bottom_at": "near k = (0, 0.39, 0)", "valence_spin_splitting_meV": 0, "valence_spin_splitting_coefficient_α_eV_Å": "under 0.05", "conduction_spin_splitting_meV": 1}, "ground_state": {"method": "r²SCAN+rVV10", "program": "dft", "energy_above_hull_meV_per_atom": 425, "magnetic_order": "none"}, "notes_on_the_results": {"notes": ["Without the coupling, neither edge is a threefold level that lies clear of the other bands, so no split-off energy is given.", "Spins at the valence edge: the band's two branches lie within 1 meV of each other. Near the zone-boundary point k = (1, 0, 0) they have no splitting that is linear in k, or one with a coefficient under 0.05 eV Å.", "Spins at the conduction edge: the band's two branches lie within 1 meV of each other. The edge is a valley away from the k-points at which time reversal makes them meet, so it has no linear coefficient.", "The remaining notes are on the crystal's structure and ground state.", "Its volume ends 9% smaller than in the measured structure from which it began. The calculation leaves out thermal and zero-point expansion."]}, "run_times": {"this_property": ["r²SCAN single point (46 atoms, 24 k-points): 13 s on 4 vCPUs (AMD EPYC).", "r²SCAN single point (46 atoms, 108 k-points): 24 s on 16 vCPUs (Intel Xeon).", "r²SCAN single point with band energies, 2 runs (46 atoms, 24 k-points): 18 s (bands at 42 k-points) and 24 s (bands at 66 k-points) on 16 vCPUs.", "r²SCAN+SOC single point with band energies (46 atoms, 24 k-points, with a search for the band edges over many further k-points): 92 s on 16 vCPUs (AMD EPYC).", "Together these used 43 vCPU-minutes."]}}